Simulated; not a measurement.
{"material": "amorphous SiO₂/largely crystalline HfO₂ with an oxide layer of 75% P and 25% Po", "family": "dipole layers between amorphous silica and largely crystalline hafnia", "design": {"dopant": "P", "codopant": "Po", "share": 25}, "added_cations_1e14_per_cm2": {"P": 5.44, "Po": 1.81}, "method": "Learned potentials made this structure. NEP89 quenched the two films, and PET-MAD relaxed them, and then, with every mass set to 25 u, melted the middle of the stack at 5000 K, held it at 3200 K for 4.5 ps, cooled it to 1400 K in 9 ps and then to 100 K, and relaxed it. r²SCAN at 500 eV (PAW, Γ point, dipole correction) then relaxed it for up to 12 steps, towards 0.12 eV/Å. Atoms tagged 0 stayed where the potentials put them, and those tagged 2 moved as one body. The undoped stacks' and crystalline oxides' values were calculated beforehand in the DFT code, with the same PAW files. A threshold shift is the vacuum step of a blank, which is the same stack with a layer of HfO₂, less this stack's. In trials with P alone, no chain of bonds joined the silica to the hafnia in 3 of 16 cells. The shift of such a cell is that of two separate faces with the oxide between them, and not of a bonded gate stack.", "check_against_measurements": "This method missed its check: for six elements, differences between mean shifts were 0.32 V off, where 0.25 was allowed and predicting no change gives 0.44. That supports a large change's direction, and not its size. The other quantities are unchecked. No measured shift was compared for P. No measured shift was compared for Po.", "limits": "There is no silicon channel, gate metal or fixed charge, and the layer was put at the interface by hand. The potentials have no explicit long-range electrostatics. PET-MAD's energies favour large dipoles more than r²SCAN's do, so it probably exaggerates differences between layers. The slab's free faces can set its gap. The melt's height is fixed by an assumed volume for each oxide, which the added thickness mostly repeats.", "note": "This is one small glass. Its step scatters from glass to glass by 0.6 to 1.2 V, depending on the layer, so only the mean of many is a prediction. A state's shares are as the DFT code divides it among the atoms, and another division would give other shares.", "zero_of_the_shifts": "The blank only adds HfO₂ to HfO₂, which should shift nothing, yet its vacuum step lies 0.26 ± 0.05 V from that of the stack with no layer, for an unknown cause. So the zero of these shifts is unsure by about that much, and those from the blank were mostly more negative than the measured ones.", "threshold_shift_of_all_cells_V": {"mean": -1.216, "standard_error": 0.086, "cells": 121, "mean_from_the_stack_with_no_layer": -0.967}, "r2SCAN": {"vacuum_step_hafnia_less_silica_eV": -0.728, "slab_gap_eV": 2.959, "highest_filled_state_shares": {"O": 0.94, "Si": 0.0, "Hf": 0.06, "P": 0.0, "Po": 0.0}, "lowest_empty_state_shares": {"O": 0.45, "Si": 0.01, "Hf": 0.02, "P": 0.03, "Po": 0.49}, "threshold_shift_V": -0.02, "largest_force_left_eV_per_angstrom": 0.083, "dopants": {"P": {"effective_coordination_number": 3.94, "oxygen_bond_angstrom": 1.54, "share_of_its_oxygens_on_Si": 0.12, "share_of_its_oxygens_on_Hf": 0.71}, "Po": {"effective_coordination_number": 3.44, "oxygen_bond_angstrom": 2.055, "share_of_its_oxygens_on_Si": 0.29, "share_of_its_oxygens_on_Hf": 0.29}}, "Si_O_Si_bridges": 45, "oxygens_on_one_Si": 6, "O_O_bonds": 0}, "structure_from_the_learned_potentials": {"cell_angstrom": [10.5, 10.5, 30.0], "elements": "O Si Si O Si Si O O O O O O O O Si Si O Si O O Si O Si O O O O O O O O O Si Si Si Si O Si O O O O O O O O O Si Si Si O O Si O Si Si Si O O Si O Si O O O O O O O O Si O O O O Hf O Hf Hf O O Hf O O Hf O O O O O O O O O Hf O O O O Hf Hf O Hf Hf Hf O O Hf O Hf O O Hf Hf Hf O Hf O Hf Hf O Hf O O O O O O O O O O O O Hf O O Hf O O Hf Hf O O O P O O O O O O O O O Po P O O P O O O P O Po P P O O O", "tags": "001111010100100111101010100001111000001110011111100001000101111000001001212112212111211222221112121212211222212222211212111111122121111222211212111111111111111111111111111", "positions_angstrom": [[3.792, 8.636, 7.662], [7.759, 6.128, 5.929], [9.621, 1.048, 9.374], [7.405, 1.808, 13.216], [10.278, 8.814, 8.8], [2.747, 9.464, 11.458], [2.529, 9.743, 5.733], [4.13, 5.252, 9.864], [0.84, 8.974, 7.536], [9.716, 7.355, 8.696], [9.82, 1.981, 8.064], [0.315, 0.647, 6.044], [10.494, 8.839, 10.497], [5.934, 2.507, 5.638], [5.158, 8.145, 8.403], [1.635, 6.432, 11.987], [8.449, 3.532, 11.687], [3.142, 1.15, 9.085], [4.183, 3.651, 11.773], [5.305, 6.587, 8.021], [0.861, 1.2, 11.863], [7.894, 6.068, 7.54], [4.887, 5.073, 11.309], [7.062, 10.428, 5.592], [6.457, 5.141, 10.987], [6.581, 5.103, 5.48], [7.075, 1.338, 7.79], [5.059, 8.904, 5.355], [7.426, 7.683, 5.52], [5.983, 0.43, 10.298], [4.252, 9.638, 12.055], [6.614, 2.932, 9.746], [7.532, 4.092, 10.458], [0.003, 4.905, 6.067], [1.467, 10.311, 6.817], [2.9, 5.617, 5.862], [6.392, 8.9, 7.66], [5.436, 4.038, 5.946], [1.969, 4.977, 11.266], [5.252, 8.424, 9.99], [8.494, 1.253, 10.563], [0.161, 3.307, 5.914], [8.515, 2.015, 5.741], [9.466, 8.536, 12.83], [1.651, 10.352, 12.297], [0.48, 1.161, 10.279], [2.797, 2.588, 9.814], [8.569, 1.979, 12.043], [6.098, 1.526, 9.077], [7.073, 1.446, 6.172], [10.377, 5.223, 7.666], [4.625, 1.343, 8.37], [3.629, 8.592, 6.026], [8.689, 4.836, 9.627], [6.535, 8.962, 6.021], [9.963, 1.967, 6.444], [4.356, 5.309, 8.285], [1.778, 2.521, 12.172], [9.2, 5.596, 5.346], [2.677, 3.478, 11.184], [2.941, 10.312, 10.042], [5.567, 9.58, 11.095], [9.324, 10.104, 8.697], [1.372, 5.433, 5.394], [4.016, 4.548, 5.274], [2.956, 5.472, 7.487], [5.168, 4.098, 7.561], [2.117, 0.875, 7.891], [9.966, 1.446, 12.694], [3.246, 7.139, 5.454], [9.157, 5.873, 8.519], [6.295, 3.782, 18.704], [4.37, 7.456, 24.726], [0.552, 1.061, 20.533], [0.872, 10.27, 24.68], [5.917, 0.222, 20.746], [2.358, 7.85, 11.492], [0.872, 3.651, 23.191], [4.372, 8.902, 23.203], [4.146, 1.064, 20.609], [6.124, 5.066, 22.709], [2.83, 4.935, 20.568], [3.509, 4.856, 15.036], [1.645, 6.229, 13.592], [4.371, 3.65, 23.193], [6.29, 6.598, 19.091], [7.585, 1.369, 20.659], [6.124, 10.316, 22.719], [0.871, 5.016, 24.666], [7.869, 10.27, 24.68], [7.874, 5.017, 24.666], [2.622, 5.064, 22.71], [7.891, 4.24, 21.02], [0.508, 6.604, 17.728], [2.306, 0.211, 20.67], [7.869, 2.212, 24.721], [7.123, 8.926, 16.864], [7.869, 7.457, 24.724], [7.84, 9.278, 21.152], [6.12, 6.312, 24.296], [5.172, 5.766, 14.371], [4.369, 2.21, 24.724], [0.872, 8.904, 23.206], [2.116, 10.04, 17.419], [6.695, 6.811, 17.178], [2.622, 2.536, 22.908], [9.622, 7.789, 22.914], [7.871, 8.903, 23.204], [9.62, 10.316, 22.724], [6.14, 2.916, 16.951], [6.12, 7.789, 22.913], [2.621, 10.317, 22.721], [9.62, 6.311, 24.296], [9.62, 1.069, 24.305], [2.621, 6.312, 24.296], [1.007, 9.021, 21.05], [9.705, 4.893, 20.477], [0.871, 2.212, 24.72], [9.127, 0.191, 20.574], [6.121, 1.065, 24.302], [4.356, 7.632, 14.953], [0.846, 7.864, 19.358], [0.447, 9.397, 18.11], [4.574, 8.998, 21.097], [0.96, 4.134, 21.037], [4.637, 7.643, 17.395], [6.942, 7.125, 14.458], [9.62, 2.537, 22.91], [4.375, 10.268, 24.677], [5.974, 9.668, 18.939], [4.372, 5.016, 24.666], [2.874, 9.349, 19.091], [2.531, 6.772, 19.615], [9.942, 6.766, 20.227], [4.436, 7.76, 19.571], [9.622, 5.064, 22.708], [6.119, 2.537, 22.909], [7.87, 3.651, 23.191], [2.622, 7.79, 22.913], [4.418, 3.765, 21.051], [6.06, 4.816, 20.376], [2.621, 1.067, 24.303], [5.96, 5.222, 16.258], [0.871, 7.456, 24.725], [10.381, 5.037, 15.907], [2.743, 2.851, 17.693], [8.441, 10.191, 18.627], [7.699, 3.089, 15.467], [6.709, 0.953, 17.336], [6.354, 4.171, 13.602], [5.535, 2.205, 14.929], [3.971, 9.835, 16.29], [8.605, 6.296, 17.082], [2.325, 8.133, 16.484], [9.762, 4.543, 18.41], [7.649, 8.874, 13.892], [6.745, 2.846, 14.276], [4.167, 2.692, 17.189], [4.603, 6.132, 12.472], [7.098, 10.078, 17.912], [1.781, 3.213, 16.55], [4.534, 6.18, 20.765], [8.285, 7.494, 10.86], [9.595, 7.854, 11.397], [2.679, 3.878, 18.819], [1.596, 4.438, 14.734], [3.825, 8.303, 16.203], [9.972, 5.603, 17.302], [6.766, 9.282, 12.151], [0.042, 6.628, 11.581], [2.263, 1.442, 18.166]]}, "structure_after_r2SCAN": {"cell_angstrom": [10.5, 10.5, 30.0], "elements": "O Si Si O Si Si O O O O O O O O Si Si O Si O O Si O Si O O O O O O O O O Si Si Si Si O Si O O O O O O O O O Si Si Si O O Si O Si Si Si O O Si O Si O O O O O O O O Si O O O O Hf O Hf Hf O O Hf O O Hf O O O O O O O O O Hf O O O O Hf Hf O Hf Hf Hf O O Hf O Hf O O Hf Hf Hf O Hf O Hf Hf O Hf O O O O O O O O O O O O Hf O O Hf O O Hf Hf O O O P O O O O O O O O O Po P O O P O O O P O Po P P O O O", "tags": "001111010100100111101010100001111000001110011111100001000101111000001001212112212111211222221112121212211222212222211212111111122121111222211212111111111111111111111111111", "positions_angstrom": [[3.792, 8.636, 7.662], [7.759, 6.128, 5.929], [9.678, 1.011, 9.34], [7.4, 1.692, 12.991], [10.312, 8.784, 8.813], [2.844, 9.504, 11.437], [2.529, 9.743, 5.733], [4.171, 5.243, 9.873], [0.84, 8.974, 7.536], [9.691, 7.354, 8.708], [9.82, 1.981, 8.064], [0.315, 0.647, 6.044], [10.603, 8.796, 10.48], [5.934, 2.507, 5.638], [5.158, 8.145, 8.403], [1.836, 6.482, 11.994], [8.549, 3.476, 11.614], [3.15, 1.177, 9.068], [4.161, 3.714, 11.818], [5.305, 6.587, 8.021], [0.923, 1.2, 11.824], [7.894, 6.068, 7.54], [4.976, 5.073, 11.299], [7.062, 10.428, 5.592], [6.526, 5.113, 10.893], [6.581, 5.103, 5.48], [7.075, 1.338, 7.79], [5.059, 8.904, 5.355], [7.426, 7.683, 5.52], [6.029, 0.395, 10.264], [4.332, 9.702, 12.053], [6.632, 2.889, 9.757], [7.594, 4.04, 10.417], [0.003, 4.905, 6.067], [1.467, 10.311, 6.817], [2.9, 5.617, 5.862], [6.392, 8.9, 7.66], [5.436, 4.038, 5.946], [1.989, 5.033, 11.18], [5.249, 8.408, 9.986], [8.538, 1.191, 10.49], [0.161, 3.307, 5.914], [8.515, 2.015, 5.741], [9.55, 8.808, 12.789], [1.737, 10.374, 12.284], [0.539, 1.13, 10.238], [2.837, 2.642, 9.761], [8.653, 1.916, 11.94], [6.104, 1.501, 9.071], [7.073, 1.446, 6.172], [10.377, 5.223, 7.666], [4.625, 1.343, 8.37], [3.629, 8.592, 6.026], [8.739, 4.775, 9.578], [6.535, 8.962, 6.021], [9.963, 1.967, 6.444], [4.356, 5.309, 8.285], [1.804, 2.548, 12.101], [9.2, 5.596, 5.346], [2.684, 3.531, 11.122], [2.998, 10.357, 10.033], [5.634, 9.554, 11.084], [9.356, 10.068, 8.689], [1.372, 5.433, 5.394], [4.016, 4.548, 5.274], [2.956, 5.472, 7.487], [5.168, 4.098, 7.561], [2.117, 0.875, 7.891], [10.023, 1.402, 12.639], [3.246, 7.139, 5.454], [9.157, 5.873, 8.519], [7.493, 3.973, 18.382], [5.42, 7.581, 24.343], [1.59, 1.172, 20.254], [1.922, 10.396, 24.298], [6.988, 0.313, 20.366], [2.517, 7.885, 11.414], [1.922, 3.776, 22.808], [5.422, 9.027, 22.821], [5.229, 1.168, 20.262], [7.174, 5.191, 22.326], [3.865, 5.101, 20.204], [4.235, 5.408, 15.236], [2.17, 6.201, 13.533], [5.421, 3.775, 22.81], [7.305, 6.734, 18.694], [8.662, 1.452, 20.227], [7.174, 10.441, 22.336], [1.921, 5.141, 24.283], [8.919, 10.395, 24.298], [8.924, 5.142, 24.283], [3.672, 5.19, 22.327], [8.933, 4.379, 20.668], [1.5, 6.694, 17.274], [3.364, 0.34, 20.277], [8.919, 2.337, 24.339], [8.181, 8.97, 16.468], [8.919, 7.582, 24.342], [8.883, 9.38, 20.772], [7.17, 6.437, 23.913], [5.904, 5.898, 14.236], [5.419, 2.335, 24.341], [1.922, 9.029, 22.823], [3.156, 10.254, 17.047], [7.748, 6.781, 16.776], [3.672, 2.661, 22.526], [10.672, 7.914, 22.532], [8.921, 9.028, 22.822], [10.67, 10.441, 22.342], [7.124, 2.964, 16.787], [7.17, 7.914, 22.53], [3.671, 10.442, 22.339], [10.67, 6.436, 23.913], [10.67, 1.194, 23.922], [3.671, 6.437, 23.913], [2.064, 9.123, 20.62], [10.757, 5.032, 20.176], [1.921, 2.338, 24.338], [10.204, 0.272, 20.206], [7.171, 1.19, 23.92], [5.461, 8.112, 14.459], [1.912, 7.983, 18.928], [1.522, 9.526, 17.673], [5.617, 9.107, 20.694], [2.014, 4.272, 20.682], [5.678, 7.744, 16.897], [7.73, 7.072, 14.396], [10.67, 2.662, 22.528], [5.425, 10.393, 24.295], [7.041, 9.727, 18.547], [5.422, 5.141, 24.284], [3.921, 9.451, 18.662], [3.584, 6.884, 19.16], [11.024, 6.884, 19.808], [5.484, 7.899, 19.158], [10.672, 5.19, 22.326], [7.169, 2.662, 22.527], [8.92, 3.776, 22.809], [3.672, 7.916, 22.531], [5.457, 3.926, 20.626], [7.11, 5.005, 20.053], [3.671, 1.192, 23.921], [6.83, 5.203, 15.99], [1.921, 7.582, 24.342], [11.47, 4.812, 15.717], [3.791, 2.849, 17.565], [9.526, 10.196, 18.242], [8.259, 3.054, 14.962], [7.823, 0.998, 16.958], [6.588, 4.135, 13.381], [5.932, 2.331, 14.967], [5.114, 10.09, 16.042], [9.62, 6.161, 16.673], [3.399, 8.415, 15.983], [10.852, 4.593, 18.148], [7.729, 9.006, 13.849], [7.032, 2.832, 14.071], [5.29, 2.642, 17.445], [4.871, 6.124, 12.496], [8.183, 10.117, 17.543], [3.088, 2.935, 16.201], [5.56, 6.357, 20.402], [8.476, 7.356, 11.004], [9.736, 7.9, 11.507], [3.535, 4.06, 18.438], [2.645, 4.458, 14.584], [4.906, 8.59, 15.818], [11.02, 5.592, 16.999], [6.852, 9.172, 12.062], [0.228, 6.77, 11.903], [3.238, 1.511, 18.157]]}, "run_times": ["melt and quench of 2 cells with the learned potential PET-MAD, 64 runs (171 atoms): 2,550 to 6,141 s each on 4 vCPUs (AMD EPYC, Intel Xeon).", "r²SCAN relaxation, 126 runs (171 atoms): 370 to 3,231 s each on 16 vCPUs (AMD EPYC, Intel Xeon).", "HSE06 single point, 4 runs (171 atoms): 713 to 1,000 s each on 16 vCPUs (AMD EPYC)."]}